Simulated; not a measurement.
{"formula": "HgZnSe2", "space_group": "Pna2_1", "property": "point defect", "of": {"defect": "Pm on Hg's site"}, "method": {"name": "r²SCAN+rVV10 supercell at one k-point, searched from several starting structures in PBEsol, corrected for its size, and set against HSE06's band edges, with the 4f electrons of Pm held in the core, as many as Pm³⁺ has", "program": "VASP 6.6.1, with our DFT code for the band edges and the permittivity, and pydefect 0.10.1 for the correction", "known_error": "This sort of defect wasn't checked systematically, but donors' levels deeper than 0.1 eV were 0.4 eV from measured ones on average, and anion vacancies' 0.6 eV; any level at which the 4f shell of Pm gains or loses an electron is missing, and so is any charge that needs one; formation energies were 0.5 eV off for Schottky and Frenkel pairs, nearly all in halides, and a like calculation of neutral oxygen vacancies was 0.8 eV off."}, "notes": ["Charges from +1 to −1 were calculated, in a supercell of 48 atoms whose images lie 9.9 Å apart. There, at one mean-value k-point, away from Γ, VASP relaxed 13 defect structures with PBEsol, and then, with r²SCAN+rVV10, the best at each charge that the defect held. A relaxation stops, often at its first step in the second functional, once it is predicted to gain under 4 meV more in the first or 8 meV in the second, and that gain is counted. One that runs out of steps may have up to 50 meV left. The size correction (after Kumagai and Oba) uses a static permittivity of 13.9 to 15.2 by axis.", "The 4f electrons of Pm are held in the core, so any band edge, level or trapping that they would bring is left out.", "Only the nearest neighbours are listed, so longer bonds may be left out.", "The remaining notes are on the crystal's structure and ground state.", "Without spin–orbit coupling, a narrow gap in r²SCAN+rVV10 of a compound of Sb, Te, Hg or Tl can be too wide as well as too narrow."], "caution": "Some of these results are doubtful; see the notes after them.", "structure": {"cell": {"a": 7.162, "b": 8.323, "c": 6.83}, "sites": [["Hg", "4a", 0.0875, 0.1241, 0], ["Zn", "4a", 0.0788, 0.6255, 0.0027], ["Se", "4a", 0.0678, 0.6113, 0.6452], ["Se", "4a", 0.0963, 0.1387, 0.6113]], "relaxed_in": "r²SCAN+rVV10", "starting_structure": "a calculated one from the Alexandria database"}, "values": {"host_band_gap_eV": 1.07, "stable_charges": [1, 0], "transition_levels": [{"charges": "+1/0", "above_valence_band_eV": 1.06, "below_conduction_band_eV": 0.01, "kind": "shallow donor"}], "formation_energy_with_fermi_level_at_valence_band_top_eV": {"+1": 0.42, "0": 1.49}, "formation_energy_with_fermi_level_in_mid_gap_eV": 0.96, "growth_for_these_energies": {"favours_the_defect": "most", "chemical_potentials_from_elements_at_0_K_eV": {"Pm": -4.81, "Hg": 0.0}, "in_equilibrium_with": ["the phases into which the crystal would decompose, in its place", "elemental Hg", "solid HgSe from the Materials Project", "solid Pm₂Se₃ from the Materials Project"]}}, "ground_state": {"method": "r²SCAN+rVV10", "program": "our DFT code", "energy_above_hull_meV_per_atom": 20, "magnetic_order": "none"}, "notes_on_the_results": {"notes": ["Aligned by the mean electrostatic potential, HSE06's valence-band top lies 0.28 eV below r²SCAN+rVV10's, and its conduction-band bottom 0.28 eV above r²SCAN+rVV10's, whose gap is 0.51 eV with the supercell's settings. These values leave out spin–orbit coupling, which narrows the ground state's gap by 0.10 eV. Unless it is said below, a deep level stays put while those edges move, so its depth changes by that edge's shift.", "The level (+1/0) is shallow: no deeper state of its electron was found by a search that began in PBEsol, and a hydrogen-like model with a calculated band mass of 0.08 free-electron masses binds it by under 0.01 eV.", "At a charge of +1, it has 4 Se at 2.79 Å, where Hg had 4 Se at 2.66 Å.", "These energies put the crystal 20 meV per atom above its competing phases of other formulas, which is within the functional's error, so it is taken as level with them, which narrows the chemical potentials' range or fixes them.", "With the Fermi level at the valence-band top, the formation energy is 3.55 eV at a charge of −1. By these runs that charge is never stable, and in a larger cell the defect may not keep it.", "Another form of this crystal is 3 meV per atom lower, so this one may be unstable to a distortion that this supercell can't hold."]}, "run_times": {"this_property": ["Our DFT code, r²SCAN single point, 2 runs (16 atoms): 31 s (36 k-points) and 46 s (96 k-points) on 4 vCPUs (AMD EPYC).", "Our DFT code, r²SCAN single point with band energies (16 atoms, 72 k-points, bands at 93 k-points): 37 s on 16 vCPUs (AMD EPYC).", "Our DFT code, r²SCAN single point with band energies, 2 runs (16 atoms, bands at 4 k-points): 30 s (54 k-points) and 61 s (72 k-points) on 4 vCPUs (AMD EPYC).", "Our DFT code, HSE06 single point (16 atoms, 54 k-points): 2.6 min on 32 vCPUs (AMD EPYC).", "Our DFT code, r²SCAN DFPT Γ-point phonons, permittivity and Born charges with their ground state (16 atoms, 96 k-points, further k-points of its own for the field's response): 5.2 min on 16 vCPUs (AMD EPYC).", "pydefect, finite-size charge corrections, 13 runs: 2 to 3 s each on 4 vCPUs, summing to 28 s.", "Its runs, timed or not, include those on the perfect crystal, and any on an element, but not those behind its hull of competing phases."]}}